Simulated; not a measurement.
{"film": "amorphous InGaZnO₄ (cooled at 270 K/ps)", "defect": "one added H", "method": "Plane-wave PAW DFT in VASP 6.6.1, with the potentials In_d, Ga_d_GW, Zn, O and H, at 450 eV, in a periodic amorphous cell of about 72 metal atoms, made self-consistent at the one k-point (¼, ¼, ¼). Each run begins with a rough one in PBEsol, which in a charged cell gives a BRMIX warning, as it starts from neutral atoms. Every run is a single point at a structure that r²SCAN relaxed in our DFT code, in a cell that a learned potential had quenched. A defect's structure is a minimum from a search about one site. It needn't be the lowest there, nor its charge the stable one. The cell has one defect for about 100 O, and a uniform background cancels any charge. Its O are matched to the perfect film's by the least movement, which also names any vacant site, and a distance from the defect is from the nearest of that site and its H. r²SCAN and LAK are meta-GGAs, and HSE06 is a screened hybrid. A quadrupole coupling, as NMR sees it, is C_Q = eQV_zz/h, where V_zz is the largest principal value in size of the electric field gradient at the nucleus, with the atoms at rest and no spin. η is that tensor's asymmetry, from 0 to 1, and near 1 the sign of C_Q means little. Q is 2.85783 for ²H, −25.58 for ¹⁷O, 772 for ¹¹⁵In, 107 for ⁷¹Ga and 122 for ⁶⁷Zn, in mb (Pyykkö, Mol. Phys. 116, 1328, 2018), the last good to 8%. The cores are frozen, so their polarisation is left out. The atoms described are any H, any hydroxyl's O, the nearest metal to any H on metal and, where electrons are trapped, the nearby metal or pair of metals whose spheres gain most s electrons in r²SCAN. Beside an H, those must also match the metals that hold the electrons in our DFT code. If that leaves no O or no metal, the most changed one is added, which is that within 4 Å whose 1s level the defect moves most, up or down. In, Ga and Zn count as bonded to O within 2.65, 2.35 and 2.5 Å, and to H within 2.45, 2.2 and 2.25, and H to O within 1.3.", "film's_making": "The film is modelled by 8 cubic, periodic and stoichiometric cells of 168 atoms, with no surface and no hydrogen of their own. A learned potential cooled each from a melt, at 270 K/ps from 1,900 to 700 K, at no pressure. r²SCAN relaxed the cells to zero pressure, though a cube keeps a shear stress of about 1 GPa, and aged them: it put a vacancy (neutral, and +2) or a proton at each O, or a hydride beside each metal atom, relaxed, undid that and relaxed again, and kept any form that was over 0.04 eV lower with no O–O or metal–metal bond. A wider search can still find lower ones. A sputtered or ALD film isn't made so, and its structure may differ.", "known_errors": "Against PySCF's r²SCAN with all electrons in 11 small molecules, the gradients at In, Ga and Zn were on average 10 to 12% too small with the usual potentials, and 2 to 4% with semicore ones, which free the next s and p shells. With either they were about 4% too small at O, and 3% too large at H. In four cells of amorphous InGaZnO₄, semicore potentials raised In's by 10%, Ga's by 9% and Zn's by 4%. No value here is corrected for that. In five defects' cells with the usual potentials, a cutoff of 600 eV or four k-points moved an element's in r²SCAN by under 1% on average. No larger cell was tried, and no second code has repeated a film.", "lab_check": "Against seven measured couplings of Zn, Ga and O in crystalline oxides and hydroxides, r²SCAN's median miss was 20%, which misses our bar of 15%, LAK's 20% and HSE06's 18%. r²SCAN's were 20 to 26% too small at three Ga, 43% at the one Zn, and up to 17% too large at three O. With semicore potentials, which we tried afterwards, its median miss was 18%. We found none at In or H, or in a film.", "series": "Quadrupole couplings: added H atoms in amorphous InGaZnO₄ (cooled at 270 K/ps)", "cell": {"name": "cell 8, site 156", "atoms_with_no_defect": "In24 Ga24 Zn24 O96", "side_Å": 12.96, "film's_density_g/cm³": 5.75}, "charge": "−1", "hydrogen_is": "a hydroxyl", "atoms_within_4_Å_of_the_defect_or_described_below,_by_their_numbers_in_this_cell,_xyz_in_Å": "H 168: 0.00 0.00 0.00; O 111: -0.24 -0.85 -0.41; O 74: 1.28 1.61 0.30; Zn 65: 0.84 -1.21 -2.06; Ga 41: -1.93 -1.50 -1.35; In 16: -0.03 -2.77 0.76; Zn 66: -0.10 2.96 -0.16; O 112: -2.31 0.22 -1.91; O 103: 1.83 -1.98 1.38; O 87: 0.40 1.26 -2.75; Ga 42: 2.87 1.04 -0.40; O 144: 2.69 -0.53 -1.46; O 156: -1.20 -1.78 2.36; Ga 29: -1.39 1.61 -2.62; Ga 44: 2.78 -1.97 -0.18; Zn 71: 1.58 2.22 2.18; O 147: 1.53 -2.99 -1.08; O 122: -0.41 3.10 1.76; O 130: -1.75 -3.15 -0.34; O 167: -1.64 2.95 -1.33; O 110: 1.93 0.43 3.05; O 104: -0.73 -2.35 -2.68; O 145: -3.44 -1.20 -0.01; Ga 35: 2.06 -1.35 3.10; Zn 55: -3.07 -1.73 1.81; Zn 48: -2.23 2.45 2.19; In 6: -1.37 -0.11 3.79", "about_this_form": ["Its H is bonded as at charge +1, and metals nearby trap the two further electrons. Except in Ga-rich films with no In, such forms nearly always lie over their site's form at +1 in HSE06, even with the Fermi level at the conduction edge.", "The film doesn't go back once this defect is undone, so its changes include a lasting rearrangement."], "nuclei": [{"nucleus": "²H of atom 168", "is": "a hydroxyl's H", "neighbours_(and_how_many_O_each_metal_has)": "nearest O at 0.975 and 2.08 Å; its O has Zn at 2.00 Å (5 O), Ga at 2.05 Å (6 O), In at 2.25 Å (6 O)", "C_Q_MHz": {"r²SCAN": 0.267, "LAK": 0.267, "HSE06": 0.268}, "η": {"r²SCAN": 0.0, "LAK": 0.0, "HSE06": 0.01}}, {"nucleus": "¹⁷O of atom 111", "is": "a hydroxyl's O", "neighbours_(and_how_many_O_each_metal_has)": "Zn at 2.00 Å (5 O), Ga at 2.05 Å (6 O), In at 2.25 Å (6 O); H at 0.975 Å", "from_the_defect_Å": 0.97, "in_the_perfect_film": "Ga at 1.91 Å (6 O), Zn at 1.94 Å (5 O), In at 2.05 Å (5 O)", "moved_from_there_Å": 0.32, "in_the_perfect_film_in_r²SCAN": {"C_Q_MHz": 4.96, "η": 0.89}, "C_Q_MHz": {"r²SCAN": -6.62, "LAK": -6.8, "HSE06": -6.65}, "η": {"r²SCAN": 0.14, "LAK": 0.13, "HSE06": 0.13}}, {"nucleus": "¹¹⁵In of atom 6", "is": "a metal with a share of the trapped electrons", "neighbours": "O at 2.20, 2.23 and 2.25 Å; nearest metal Zn at 2.69 Å", "from_the_defect_Å": 4.03, "in_the_perfect_film": "O at 2.05, 2.09, 2.14, 2.14 and 2.41 Å; nearest metal Ga at 3.08 Å", "moved_from_there_Å": 2.48, "s_electrons_gained_in_r²SCAN": 0.27, "in_the_perfect_film_in_r²SCAN": {"C_Q_MHz": -230, "η": 0.89}, "C_Q_MHz": {"r²SCAN": -388, "LAK": -398, "HSE06": -413}, "η": {"r²SCAN": 0.28, "LAK": 0.26, "HSE06": 0.28}}], "other_atoms_within_4_Å": {"columns": "the atom (and its neighbours), its distance from the defect in Å, C_Q in MHz in the perfect film in r²SCAN, the same here in r²SCAN, LAK and HSE06, and η here in r²SCAN", "rows": ["O 74 (GaZn2, was InGaZn2) 2.08 -2.47 -4.04 -3.81 -4.19 0.89", "Zn 65 (5 O) 2.53 -22.8 22.8 23.4 23.1 0.31", "Ga 41 (6 O) 2.80 -7.2 -20.7 -21.0 -21.4 0.41", "In 16 (6 O) 2.87 -219 246 241 257 0.58", "Zn 66 (4 O) 2.97 25.5 21.9 22.3 22.3 0.82", "O 112 (InGa2) 3.01 4.62 5.07 4.74 5.27 0.33", "O 103 (InGa2) 3.04 -3.80 5.24 4.84 5.48 0.38", "O 87 (In2Ga, was In2GaZn) 3.05 -3.60 -3.61 -3.51 -3.69 0.81", "Ga 42 (4 O) 3.08 14.4 16.5 16.6 17.2 0.65", "O 144 (Ga3Zn) 3.10 3.10 3.46 3.33 3.56 0.51", "O 156 (In2Zn2) 3.19 -1.53 1.66 1.47 1.82 0.48", "Ga 29 (4 O) 3.38 14.1 -15.5 -15.6 -16.2 0.94", "Ga 44 (4 O) 3.41 24.8 27.6 27.6 28.5 0.69", "Zn 71 (5 O, was 4 O) 3.49 33.4 -19.0 -19.4 -19.5 0.15", "O 147 (InGaZn2, was InGaZn) 3.53 4.90 3.31 3.19 3.36 0.39", "O 122 (GaZn3) 3.59 -1.65 -2.19 -2.17 -2.24 0.74", "O 130 (In2Ga, was In2GaZn) 3.62 2.42 -1.95 -1.74 -2.13 0.82", "O 167 (InGaZn) 3.63 4.46 4.88 4.59 5.08 0.58", "O 110 (GaZn2, was InGaZn) 3.63 5.21 -4.84 -4.61 -5.03 0.99", "O 104 (In2GaZn) 3.64 5.10 4.41 4.14 4.61 0.19", "O 145 (In2GaZn) 3.64 -2.57 2.36 2.23 2.43 0.66", "Ga 35 (4 O) 3.96 -19.2 -21.8 -21.8 -22.9 0.77", "Zn 55 (4 O) 3.97 33.7 20.4 20.8 20.7 0.61", "Zn 48 (3 O, was 4 O) 3.97 -22.9 41.6 42.2 42.2 0.47"]}, "run_times": ["r²SCAN ground state, with core levels and field gradients, in VASP, 2 runs (168 to 169 atoms): 765 to 773 s each on 16 vCPUs (Intel Xeon).", "LAK ground state, with core levels and field gradients, in VASP (169 atoms): 769 s on 16 vCPUs (AMD EPYC).", "HSE06 ground state, with core levels and field gradients, in VASP (169 atoms): 3,222 s on 16 vCPUs (Intel Xeon)."]}